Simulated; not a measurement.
{"fragment": "MoF4", "formula": "MoF4", "face": "Mo(110)", "about": "Part of a network of reactions for the thermal atomic layer deposition of Mo on itself. The slab was cut from the crystal at rev-vdW-DF2's lattice (a = 3.149 Å), and is 6.7 Å thick, with its lowest 50% of atoms held. In rev-vdW-DF2's tests of this slab with Cl, CO and an adatom, a finer k-mesh than the energies' moved an energy of adsorption by up to 0.03 eV (1.5%), a wider cell (where the site was the same) by 0.02 eV (0.8%), and more held layers by 0.02 eV (0.9%), where the percentages are of those energies' mean size. ", "method": "Plane-wave PAW DFT. rev-vdW-DF2 made the structures and vibrations, from starts that learned potentials proposed, and r²SCAN+rVV10, optB88-vdW and RPBE are single points on those structures. optB88-vdW is close kin to rev-vdW-DF2, so their agreement shows little, and RPBE has no dispersion, so it binds large fragments too weakly. A star marks what is adsorbed. Each fragment is alone in its cell on a clean face, where a film that grows is crowded and rough. Energies are electronic, with no zero-point energy unless they say so. The slab is Mo64, with its lowest 32 atoms held, in a cell of 1.12 nm² by 22.5 Å, with a dipole correction. Its k-mesh is 2×2 shifted for structures and 3×3 for energies, which are extrapolated from a Gaussian smearing of 0.2 eV. Each energy had a search for lower electronic states. rev-vdW-DF2's also tested for a magnet, and the other methods have spin only where it found one. Free molecules and solids were relaxed in rev-vdW-DF2 too, in cells and meshes of their own, and each method has one cutoff for them and the slab. Atoms count as bonded within 1.22 times the sum of their covalent radii plus 0.1 Å, and hollows of different stacking aren't told apart. Wavenumbers are with the slab held still, so by the reduced mass the stretch of a bond to one of its atoms is too low, by up to about half where that atom is much the lighter.", "search": "The learned potential PET-MAD relaxed 64 starts, which were made by docking it at random sites. It then tried 32 changes to the lowest. Another learned potential relaxed 96 more starts. DFT relaxed 6 of the proposed structures.", "known_errors": ["Against 9 binding energies of H, O and small molecules on Ru, Rh and Ir, derived from measurements, the mean absolute error was 0.33 eV (29% of the mean size) in rev-vdW-DF2, 0.49 (43%) in r²SCAN+rVV10, 0.33 (29%) in optB88-vdW and 0.29 (25%) in RPBE. In rev-vdW-DF2, all of them were too strong. RPBE's error is mostly that of NH₃ and two alkanes, which it binds too weakly or not at all. In rev-vdW-DF2, 7 differences between them of over 0.2 eV (0.61 on average) were 25% off, and 100% had the right sign. So rev-vdW-DF2 missed our pass mark (0.2 eV and 25%, with differences under 50% off and 85% right in sign). Trends between faces are barely tested. No measured case had a halogen, a precursor or a large ligand, or was on Mo or a compound.", "In all 26 whole reactions that were checked against tabulated enthalpies (of metal halides, carbonyls and RuO₄), all four methods put the way from the gaseous precursor to the film too far uphill, by a mean 1.6 to 1.9 eV a molecule (47% to 57% of the mean size). Their spread doesn't show this error, and how it's shared among the steps is unknown.", "A random 75 early fragments were searched again, about three times as hard and from another seed. In rev-vdW-DF2 that found a state over 0.1 eV lower (3% of a mean formation energy) in 6 of them, by at most 0.8 eV. The larger ones among them had had about 50 to 65 starts on PET-MAD, where later ones have 112."], "first_starts_that_became_something_else_on_PET-MAD": {"MoF3* + F*": 6, "MoF2* + 2 F*": 1}, "adsorption_energy_eV": {"reaction": "MoF4(g) → MoF4*", "unpaired_electrons_in_the_gas": 2, "rev-vdW-DF2": -4.34, "r²SCAN+rVV10": -4.5, "optB88-vdW": -4.35, "RPBE": -2.77, "range": "1.73 eV, 43% of their mean size (0.16 eV without RPBE)", "signs": "agree"}, "formation_energy_eV": {"reaction": "Mo(solid) + 4 HF(g) → MoF4* + 2 H2(g)", "rev-vdW-DF2": -3.97, "r²SCAN+rVV10": -4.5, "optB88-vdW": -4.37, "RPBE": -2.8, "range": "1.70 eV, 43% of their mean size (0.53 eV without RPBE)", "signs": "agree"}, "desorption": {"about": "Whole, by detailed balance with an ideal gas, assuming that every collision sticks with no barrier, on 15 sites a nm². It may react sooner. The adsorbate's atoms vibrate harmonically on a rigid slab, with imaginary modes and those under 50 cm⁻¹ raised to that, which understates the entropy of what is loosely bound.", "°C": [200, 300, 400], "rev-vdW-DF2_zero_point_change_on_adsorbing_eV": 0.05, "free_energy_of_adsorption_at_10_Pa_eV": {"rev-vdW-DF2": [-2.81, -2.5, -2.2], "r²SCAN+rVV10": [-2.97, -2.66, -2.36], "optB88-vdW": [-2.82, -2.51, -2.21], "RPBE": [-1.24, -0.94, -0.63]}, "log10_rate_constant_per_s": {"rev-vdW-DF2": [-26.1, -18.2, -12.7], "r²SCAN+rVV10": [-27.8, -19.6, -13.9], "optB88-vdW": [-26.2, -18.3, -12.8], "RPBE": [-9.4, -4.5, -1.0], "range": [18.4, 15.1, 12.9], "range_without_RPBE": [1.7, 1.4, 1.2]}}, "in_rev-vdW-DF2": {"bonded": "Mo to 4 Mo; F to 1 Mo (×4)", "bonds_to_the_slab_Å": {"Mo1–Mo(s)": [2.59, 2.59, 2.92, 2.92], "F2–Mo(s)": [2.19], "F3–Mo(s)": [2.19], "F4–Mo(s)": [2.2], "F5–Mo(s)": [2.2]}, "own_bonds_Å": {"Mo1–F2": 2.01, "Mo1–F3": 2.01, "Mo1–F4": 2.01, "Mo1–F5": 2.01}, "bader_charge_e": -1.4, "bader_charges_e": {"Mo1": 1.33, "F2": -0.68, "F3": -0.68, "F4": -0.68, "F5": -0.68}, "work_function_eV": {"clean": 4.84, "with_it": 4.86}, "d_band_centre_of_the_bonded_atoms_when_clean_eV": -0.21, "largest_move_of_a_slab_atom_Å": 0.14, "wavenumbers_cm-1": "78 96 101 131 163 181 202 236 238 251 290 462 466 489 507", "poses_and_their_eV_above_it_on_the_structures_mesh": [["Mo to 4 Mo; F to 1 Mo (×4)", 0.0], ["Mo to 4 Mo; F to 1 Mo (×3)", 0.04], ["Mo to 3 Mo; F to 1 Mo (×2); F to 2 Mo", 0.52]], "structure_Å": "Mo1 0.00 0.00 2.02; F2 1.15 1.63 2.24; F3 -1.15 -1.63 2.24; F4 1.62 -1.15 2.30; F5 -1.62 1.15 2.30; Mo(s) 1.81 -1.28 0.12; Mo(s) 0.98 1.39 0.07; Mo(s) -0.98 -1.39 0.07; Mo(s) -1.81 1.28 0.12"}, "run_times": ["a search for a fragment's poses with the learned potential PET-MAD (69 atoms): 168 s on 16 vCPUs (AMD EPYC).", "relaxations with a learned potential, and not DFT (69 atoms): 10 s on one shared H100.", "rev-vdW-DF2 relaxation of a slab, 7 runs (64 to 69 atoms): 29 to 191 s each on 16 vCPUs (AMD EPYC).", "rev-vdW-DF2 single point on a slab, with a search for lower electronic states, 4 runs (64 to 69 atoms): 19 to 341 s each on 16 vCPUs (AMD EPYC).", "r²SCAN+rVV10 single point on a slab, with a search for lower electronic states, 2 runs (64 to 69 atoms): 117 to 123 s each on 16 vCPUs (AMD EPYC).", "optB88-vdW single point on a slab, with a search for lower electronic states, 2 runs (64 to 69 atoms): 37 s each on 16 vCPUs (AMD EPYC).", "RPBE single point on a slab, with a search for lower electronic states, 2 runs (64 to 69 atoms): 32 to 39 s each on 16 vCPUs (AMD EPYC).", "rev-vdW-DF2 force constants of an adsorbate by finite differences in the DFT code (69 atoms): 299 s on 16 vCPUs (AMD EPYC)."]}